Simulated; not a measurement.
{"subject": "Diffusion of one Rh adatom at an A step (with a square microfacet), with W in every second site of its edge, of Rh(111)", "series": ["Rh adatoms at an A step (with a square microfacet) of Rh(111), with a solute in its edge, in which the solute changes"], "substrate": "The cell has Rh₇₈W₂ and one adatom, in 10.69 × 11.02 Å at 90°, and is 24.1 Å high. It was cut from the fcc crystal (a = 3.780 Å in PBEsol), with close-packed rows along x, and its lowest 40 atoms are held. The slab is the vicinal (3 2 2) face, whose straight steps have no kinks and lie only four or five rows apart. The added element's arrangement is a chosen model, and wasn't compared with others, such as mixed, clustered or misfitted ones. The clean slab was relaxed in each semilocal method, also from one random shake, which found nothing lower by over 0.02 eV. No other reconstruction was tried, whatever the real face does.", "method": {"PBEsol": "Plane-wave PAW in the DFT code, with a cutoff of 420 eV (the middle of a smooth one), 3 × 3 k-points centred on Γ, Gaussian smearing of 0.15 eV extrapolated to zero, and a dipole correction. Sites and saddles were run without spin, unless a test of each found a lower magnetic state. Each site and saddle is converged to 0.03 eV/Å on DFT's own forces, and each saddle's DFT curvature along its path is negative or nearly zero, unless a doubt says otherwise. Forces had an SCF tolerance of 1e-6 eV an atom, which is looser than the default. Each energy had the default, and the program's search for lower electronic states. In a magnetic slab that search keeps the order of the slab's moments.", "r²SCAN+rVV10": "Converged in the same way at its own lattice constant (+0.2%), with a cutoff of 450 eV. Its points began at PBEsol's, and it had no search of its own for other sites or paths.", "RPBE": "Converged in the same way at its own lattice constant (+1.9%), with a cutoff of 420 eV. Its points began at PBEsol's, and it had no search of its own for other sites or paths.", "search": "The learned potential PET-MAD-S v1.6.0, corrected to this case's 35 PBEsol points, proposed the structures. From 25 unlike places it found 7 sites and traced 6 paths between sites, and 4 exchanges with one surface atom, of which DFT followed the lowest if it came within about 0.6 eV of the hops. Every energy here is DFT's, but which sites a saddle joins, and the stability of each point in other directions, rest on that corrected potential.", "left_out": "The energies have no zero-point or thermal part, and no spin–orbit coupling. The cell is neutral, and the surface has no defects but those named."}, "known_errors": ["Against 5 measured barriers along steps, r²SCAN+rVV10's median error is 35% (0.27 eV), and against 10 measured Ehrlich–Schwoebel barriers it is 0.15 eV (120% of their mean size), with 0.68 eV the worst. PBEsol's are 39% and 136%, and RPBE's 30% and 98%. Always guessing the median measured value would err by 18% and 0.05 eV (44%), so both miss our marks. It was noticed afterwards that one measured descent probably counts from a trap at the step's brink. Counted so, r²SCAN+rVV10's median error falls to 0.10 eV (85%), which still misses. Real steps have kinks, at which descent can be easier. On flat faces, mostly of metals, r²SCAN+rVV10's barriers have a median error of 26% against 87 measurements, which misses our mark of 20%.", "Against 26 measured adsorption energies of metal atoms, nearly all on metals, r²SCAN+rVV10's median error is 26% (0.53 eV; always guessing the measured median gives 15%), and it binds too strongly in 21. That misses our mark of 10%.", "A harder search from other starts, begun on another potential, was made for 7 random cases of this sort (1 slower one had not ended, and may do worse). It changed none of 27 barriers by over 0.03 eV, and 1 more had a value in only one of the searches. Rearranged structures are only met by chance, and it met one over 0.1 eV below the usual search's lowest in none of those cases.", "In 4 random cases at steps, one more layer with a finer k-mesh and more vacuum changed barriers by a mean of 0.02 eV (4% of their mean size) and at most 0.05 eV, and adsorption energies by a mean of 0.01 eV (1% or less of their mean size) and at most 0.01 eV. It changed one case's Ehrlich–Schwoebel barriers by more, from +0.09 to -0.06 eV by a hop, and from -0.07 to -0.16 by exchange. Wider terraces weren't tried. "], "meanings": "An adsorption energy is from the clean slab and the free atom, and is negative where the atom binds. The terrace's hop runs along the step, between the first and second rows behind the edge's own. A barrier for descending counts from the lowest site at the brink, or from the terrace's if the brink has none. An Ehrlich–Schwoebel barrier is the descent's saddle less that of the terrace's hop. In an exchange the adatom takes the place of an atom of the edge, and pushes it out to the step's foot. Exchange on the terrace and along the foot isn't covered, though on some (100) faces it is the terrace's easier move.", "doubts": ["Some of these results are doubtful; see the notes after them."], "energies_eV": {"barrier for hopping along the step's foot": {"PBEsol": 1.163, "r²SCAN+rVV10": 1.16, "RPBE": 1.103}, "barrier for descending by a hop": {"PBEsol": 0.465, "r²SCAN+rVV10": 0.408, "RPBE": 0.327}, "Ehrlich–Schwoebel barrier, by a hop": {"PBEsol": -0.61, "r²SCAN+rVV10": -0.614, "RPBE": -0.753}, "barrier for descending by exchange": {"PBEsol": 0.438, "r²SCAN+rVV10": 0.321, "RPBE": 0.345}, "Ehrlich–Schwoebel barrier, by exchange": {"PBEsol": -0.637, "r²SCAN+rVV10": -0.701, "RPBE": -0.735}, "energy at the step's foot, from the terrace": {"PBEsol": -1.659, "r²SCAN+rVV10": -1.603, "RPBE": -1.428}, "adsorption energy at the step's foot": {"PBEsol": -6.755, "r²SCAN+rVV10": -5.931, "RPBE": -5.216}}, "agreement_between_methods": ["The barrier for hopping along the step's foot spans 0.060 eV among these 3 methods, or 5% of their mean size.", "The adsorption energy at the step's foot spans 1.539 eV among these 3 methods, or 26% of their mean size.", "Of descent by a hop and descent by exchange, descent by exchange is lower in PBEsol and r²SCAN+rVV10, while the two lie within 0.02 eV in RPBE.", "They agree on the sign of each energy that more than one of them gives."], "rates_per_second": {"about": "At 25, 100, 250 and 400 °C, for crossing one copy of that saddle from the site that its barrier counts from, by transition-state theory with no tunnelling or recrossing. Every method takes PBEsol's prefactors, which treat the adatom alone, on a held slab, as a quantum harmonic oscillator. The prefactors haven't been checked against measurements, and an error of 0.1 eV in a barrier changes a rate 49-fold at 25 °C and 5.6-fold at 400 °C.", "hopping on the terrace": {"prefactor": "2.3e12, 2.3e12, 2.3e12, 2.3e12 (from vibrations of 2.8, 3.1 and 5.8 THz at the site, and 3.6 and 5.9 THz across the saddle)", "PBEsol": "5.9e7, 5.0e8, 5.6e9, 2.1e10", "r²SCAN+rVV10": "2.0e8, 1.3e9, 1.1e10, 3.7e10", "RPBE": "2.1e8, 1.3e9, 1.1e10, 3.7e10", "fastest_over_slowest": "3.5, 2.7, 2, 1.7"}, "hopping along the step's foot": {"prefactor": "4.4e12, 4.3e12, 4.3e12, 4.3e12 (from vibrations of 3.3, 3.8 and 5.8 THz at the site, and 3.0 and 5.7 THz across the saddle)", "PBEsol": "9.6e-8, 8.5e-4, 2.7e1, 8.4e3", "r²SCAN+rVV10": "1.1e-7, 9.3e-4, 2.9e1, 8.9e3", "RPBE": "9.9e-7, 5.5e-3, 1.0e2, 2.4e4", "fastest_over_slowest": "10, 6.5, 3.8, 2.8"}, "descending by a hop": {"prefactor": "2.5e12, 2.5e12, 2.5e12, 2.5e12 (from vibrations of 2.7, 3.2 and 6.6 THz at the site, and 3.4 and 6.8 THz across the saddle)", "PBEsol": "3.4e4, 1.3e6, 8.1e7, 8.1e8", "r²SCAN+rVV10": "3.1e5, 7.6e6, 2.9e8, 2.2e9", "RPBE": "7.3e6, 9.4e7, 1.7e9, 8.7e9", "fastest_over_slowest": "2.2e2, 73, 21, 11"}, "descending by exchange": {"prefactor": "2.3e12, 2.3e12, 2.3e12, 2.3e12 (assumed to be that for hopping on the terrace, so these rates may be tenfold off or more)", "PBEsol": "9.3e4, 2.8e6, 1.4e8, 1.2e9", "r²SCAN+rVV10": "8.8e6, 1.1e8, 1.9e9, 9.2e9", "RPBE": "3.5e6, 5.1e7, 1.1e9, 6.1e9", "fastest_over_slowest": "95, 38, 13, 7.5"}}, "sites_and_saddles_in_PBEsol": {"terrace site": {"nearest_neighbours_A": "1 Rh at 2.41, 2 Rh at 2.46", "distance_beyond_the_edge's_row_A": -3.11, "height_over_the_edge's_row_A": 1.84, "most_displaced_atom_of_the_slab": "Rh, by 0.10 Å", "adatom's_Bader_charge_e": -0.02, "adatom's_Hirshfeld_moment_muB": 0.0, "change_in_the_work_function_eV": -0.32, "atoms_around_the_adatom_A": "Rh 0.00 0.00 0.00; Rh 0.00 1.22 -2.08; Rh -1.41 -1.25 -1.58; Rh 1.41 -1.25 -1.58; Rh -2.68 1.07 -2.07; Rh 2.68 1.07 -2.07; Rh 0.00 -3.46 -1.18; Rh 0.00 -0.84 -3.90"}, "saddle on the terrace": {"nearest_neighbours_A": "1 Rh at 2.38, 1 Rh at 2.39", "distance_beyond_the_edge's_row_A": -3.43, "height_over_the_edge's_row_A": 1.91, "most_displaced_atom_of_the_slab": "Rh, by 0.14 Å", "adatom's_Bader_charge_e": -0.01, "adatom's_Hirshfeld_moment_muB": 0.0, "change_in_the_work_function_eV": -0.31, "adatom's_rough_share_of_the_motion_along_the_path": 0.94, "atoms_around_the_adatom_A": "Rh 0.00 0.00 0.00; Rh -0.69 0.85 -2.11; Rh 0.76 -1.62 -1.59; Rh -1.92 -1.49 -1.56; Rh 1.98 0.78 -2.02; W -0.66 -3.72 -1.32; Rh -3.34 0.80 -2.09; Rh 0.69 3.06 -2.55; Rh 3.40 -1.54 -1.62; Rh -0.65 -1.17 -3.91"}, "site at the brink": {"energy_over_the_terrace_site_eV": -0.804, "nearest_neighbours_A": "1 W at 2.30, 1 Rh at 2.53, 1 Rh at 2.55", "distance_beyond_the_edge's_row_A": -0.5, "height_over_the_edge's_row_A": 1.81, "most_displaced_atom_of_the_slab": "Rh, by 0.18 Å", "adatom's_Bader_charge_e": -0.26, "adatom's_Hirshfeld_moment_muB": 0.0, "change_in_the_work_function_eV": -0.25, "atoms_around_the_adatom_A": "Rh 0.00 0.00 0.00; W -1.25 -0.88 -1.72; Rh 1.70 -0.92 -1.62; Rh 0.23 1.43 -2.10; Rh -2.45 1.37 -2.10; Rh 2.90 1.40 -2.11; Rh 0.20 -0.57 -3.87"}, "saddle of the descent by a hop": {"energy_over_the_terrace_site_eV": -0.339, "nearest_neighbours_A": "1 W at 2.23, 1 Rh at 2.49", "distance_beyond_the_edge's_row_A": 0.9, "height_over_the_edge's_row_A": 1.62, "most_displaced_atom_of_the_slab": "Rh, by 0.17 Å", "adatom's_Bader_charge_e": -0.25, "adatom's_Hirshfeld_moment_muB": 0.0, "change_in_the_work_function_eV": -0.22, "adatom's_rough_share_of_the_motion_along_the_path": 0.97, "atoms_around_the_adatom_A": "Rh 0.00 0.00 0.00; W -1.17 0.59 -1.81; Rh 1.73 0.54 -1.71; Rh 0.24 2.74 -2.18; Rh -1.11 -1.41 -3.40; Rh 1.58 -1.44 -3.47; Rh 0.22 0.82 -3.99; Rh -3.77 0.54 -1.78"}, "saddle of the descent by exchange": {"energy_over_the_terrace_site_eV": -0.366, "nearest_neighbours_A": "1 W at 2.34, 1 Rh at 2.46, 1 Rh at 2.50", "distance_beyond_the_edge's_row_A": -0.3, "height_over_the_edge's_row_A": 1.27, "most_displaced_atom_of_the_slab": "Rh, by 1.47 Å, with its neighbours 1 W at 2.33, 1 Rh at 2.46, 1 Rh at 2.48 Å", "adatom's_Bader_charge_e": -0.25, "adatom's_Hirshfeld_moment_muB": 0.0, "change_in_the_work_function_eV": -0.11, "atoms_around_the_adatom_A": "Rh 0.00 0.00 0.00; W -1.90 -0.54 -1.26; Rh 1.55 -1.73 -0.83; Rh -0.58 1.76 -1.67; Rh 2.06 1.62 -1.57; Rh -0.59 -0.26 -3.39; W 3.47 -0.48 -1.28; Rh 2.06 -0.28 -3.39; Rh -3.25 1.66 -1.62; Rh 0.71 -2.58 -3.00"}, "site at the step's foot": {"energy_over_the_terrace_site_eV": -1.659, "nearest_neighbours_A": "1 W at 2.45, 1 Rh at 2.54, 1 Rh at 2.58, 1 Rh at 2.59", "distance_beyond_the_edge's_row_A": 2.11, "height_over_the_edge's_row_A": 0.04, "most_displaced_atom_of_the_slab": "Rh, by 0.15 Å", "adatom's_Bader_charge_e": -0.18, "adatom's_Hirshfeld_moment_muB": 0.0, "change_in_the_work_function_eV": -0.07, "atoms_around_the_adatom_A": "Rh 0.00 0.00 0.00; W -1.25 2.02 -0.57; Rh -1.28 0.06 -2.19; Rh 1.53 2.03 -0.43; Rh 1.44 0.05 -2.15; Rh 0.08 -2.18 -1.78; Rh 0.08 2.34 -2.68; Rh -2.59 -2.20 -1.81; Rh 2.77 -2.19 -1.81"}, "saddle along the step's foot": {"energy_over_the_terrace_site_eV": -0.496, "nearest_neighbours_A": "1 Rh at 2.39, 1 Rh at 2.59, 2 Rh at 2.64", "distance_beyond_the_edge's_row_A": 2.74, "height_over_the_edge's_row_A": -0.15, "most_displaced_atom_of_the_slab": "Rh, by 0.17 Å", "adatom's_Bader_charge_e": -0.01, "adatom's_Hirshfeld_moment_muB": 0.0, "change_in_the_work_function_eV": -0.08, "adatom's_rough_share_of_the_motion_along_the_path": 0.94, "atoms_around_the_adatom_A": "Rh 0.00 0.00 0.00; Rh 0.00 0.73 -2.28; Rh 0.00 2.55 -0.40; Rh 1.33 -1.53 -1.69; Rh -1.33 -1.53 -1.69; Rh 2.68 0.74 -1.97; Rh -2.68 0.74 -1.97; W 2.67 2.74 -0.51; W -2.67 2.74 -0.51; Rh 0.00 -3.79 -1.27"}}, "clean_surface": {"work_function_eV": {"PBEsol": 4.98, "r²SCAN+rVV10": 4.94, "RPBE": 4.69}, "largest_Hirshfeld_moment_of_an_atom_muB": {"PBEsol": 0.0, "r²SCAN+rVV10": 0.72, "RPBE": 0.0}}, "free_atom": {"moment_muB": {"PBEsol": 3.0, "r²SCAN+rVV10": 3.0, "RPBE": 3.0}}, "notes_on_the_results": {"doubts": ["The clean slab is magnetic in r²SCAN+rVV10 (up to 0.72 μB on an atom), but not in PBEsol and RPBE. That magnetism may be an error of the functional, which its values then carry."]}, "run_times": ["r²SCAN+rVV10 relaxation of a bulk metal in the DFT code (1 atoms): 9 s on 8 vCPUs (AMD EPYC).", "r²SCAN+rVV10 relaxation of a clean slab (80 atoms): 2,574 s on 16 vCPUs (AMD EPYC).", "PBEsol relaxation of a bulk metal in the DFT code (1 atoms): 8 s on 8 vCPUs (AMD EPYC).", "PBEsol relaxation of a clean slab, 2 runs (80 atoms): 92 to 600 s each on 16 vCPUs (AMD EPYC, Intel Xeon).", "search for sites and paths on the learned potential PET-MAD-S v1.6.0 (81 atoms): 592 s on 8 vCPUs (AMD EPYC).", "PBEsol single points that steer the search in the DFT code, 7 runs (81 atoms): 168 to 346 s each on 16 vCPUs (AMD EPYC).", "search for sites and paths on the learned potential PET-MAD-S v1.6.0, corrected to the DFT points so far, 2 runs (81 atoms): 312 to 559 s each on 8 vCPUs (AMD EPYC).", "PBEsol points that settle a minimum, and its search for lower states, in the DFT code, 3 runs (81 atoms): 323 to 497 s each on 16 vCPUs (AMD EPYC, Intel Xeon).", "PBEsol points that settle a saddle, and its search for lower states, in the DFT code, 5 runs (81 atoms): 374 to 741 s each on 16 vCPUs (AMD EPYC, Intel Xeon).", "PBEsol single point of a clean slab, with the search for lower states, in the DFT code (80 atoms): 563 s on 16 vCPUs (AMD EPYC).", "PBEsol states of a free atom in the DFT code (1 atoms): 15 s on 8 vCPUs (AMD EPYC).", "PBEsol single points for the adatom's vibrations in the DFT code, 6 runs (81 atoms): 191 to 276 s each on 16 vCPUs (AMD EPYC, Intel Xeon).", "r²SCAN+rVV10 single point of a clean slab, with the search for lower states, in the DFT code (80 atoms): 1,121 s on 16 vCPUs (Intel Xeon).", "r²SCAN+rVV10 states of a free atom in the DFT code (1 atoms): 35 s on 8 vCPUs (AMD EPYC).", "r²SCAN+rVV10 points that settle a minimum, and its search for lower states, in the DFT code, 3 runs (81 atoms): 900 to 1,492 s each on 16 vCPUs (AMD EPYC, Intel Xeon).", "r²SCAN+rVV10 points that settle a saddle, and its search for lower states, in the DFT code, 5 runs (81 atoms): 897 to 2,780 s each on 16 vCPUs (AMD EPYC, Intel Xeon).", "RPBE relaxation of a bulk metal in the DFT code (1 atoms): 8 s on 8 vCPUs (AMD EPYC).", "RPBE relaxation of a clean slab, 2 runs (80 atoms): 233 to 494 s each on 16 vCPUs (AMD EPYC, Intel Xeon).", "RPBE single point of a clean slab, with the search for lower states, in the DFT code (80 atoms): 578 s on 16 vCPUs (Intel Xeon).", "RPBE states of a free atom in the DFT code (1 atoms): 13 s on 8 vCPUs (AMD EPYC).", "RPBE points that settle a minimum, and its search for lower states, in the DFT code, 3 runs (81 atoms): 449 to 545 s each on 16 vCPUs (AMD EPYC).", "RPBE points that settle a saddle, and its search for lower states, in the DFT code, 5 runs (81 atoms): 445 to 1,043 s each on 16 vCPUs (AMD EPYC, Intel Xeon)."]}